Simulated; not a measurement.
{"formula": "C10H9Cl2N3O5", "space_group": "P-1", "property": "Bader charges", "method": {"name": "r²SCAN+rVV10, with Bader's analysis of the density", "program": "our DFT code", "known_error": "In our tests on over 100 crystals, our DFT code's and VASP's mean charges of an element differed by 0.01 e in the median, and by about 0.3 e at most, in perchlorates, where our DFT code's match a calculation with all the electrons."}, "notes": ["Sites are numbered by element in the order of the structure's list, and are given only where an element's atoms differ by 0.05 e or more.", "A Bader charge is not an oxidation state: in a salt it's usually smaller, and in an alloy it also counts how the atoms share the space.", "Our own script averages the atoms' charges, and gives any maximum of the density on a bond between two like atoms of a non-metal or metalloid to those atoms."], "caution": "The crystal's structure or ground state is in some doubt; see the notes after the results.", "values": {"mean_charges_e": {"C": 0.66, "H": 0.43, "O": -1.21, "N": -1.33, "Cl": -0.22}, "charges_of_unlike_sites_e": {"C1": 0.6, "C2": 0.07, "C3": 1.73, "C4": 0.97, "C5": 0.49, "C6": 0.69, "C7": 0.06, "C8": 0.09, "C9": 0.93, "C10": 0.98, "H1": 0.13, "H2": 0.65, "H3": 0.12, "H4": 0.51, "H5": 0.15, "H6": 0.55, "H7": 0.55, "H8": 0.63, "H9": 0.62, "O1": -1.2, "O2": -1.21, "O3": -1.21, "O4": -1.19, "O5": -1.26, "N1": -1.29, "N2": -1.34, "N3": -1.35}, "mean_basin_volumes_Å3": {"C": 8.0, "H": 3.2, "O": 16.5, "N": 14.2, "Cl": 27.5}}, "structure": {"cell": {"a": 6.464, "b": 9.3, "c": 10.912, "alpha": 106.63, "beta": 105.81, "gamma": 101.07}, "sites": [["C", "2i", 0.0379, 0.3165, 0.4865], ["C", "2i", 0.0581, 0.746, 0.6555], ["C", "2i", 0.1699, 0.8981, 0.4913], ["C", "2i", 0.1968, 0.3183, 0.953], ["C", "2i", 0.2099, 0.8923, 0.7112], ["C", "2i", 0.2117, 0.4747, 0.9337], ["C", "2i", 0.2689, 0.3202, 0.0873], ["C", "2i", 0.295, 0.6138, 0.042], ["C", "2i", 0.3519, 0.4584, 0.2016], ["C", "2i", 0.3729, 0.6153, 0.1783], ["H", "2i", 0.0121, 0.6844, 0.7186], ["H", "2i", 0.0877, 0.3609, 0.7352], ["H", "2i", 0.1658, 0.4298, 0.5382], ["H", "2i", 0.1381, 0.9173, 0.3116], ["H", "2i", 0.2909, 0.9572, 0.8195], ["H", "2i", 0.3312, 0.0853, 0.4466], ["H", "2i", 0.3759, 0.0776, 0.6733], ["H", "2i", 0.4724, 0.6568, 0.4559], ["H", "2i", 0.4494, 0.3118, 0.3895], ["O", "2i", 0.1207, 0.2002, 0.847], ["O", "2i", 0.1431, 0.4707, 0.8086], ["O", "2i", 0.4127, 0.4673, 0.323], ["O", "2i", 0.4576, 0.7359, 0.2802], ["O", "2i", 0.4937, 0.2617, 0.4557], ["N", "2i", 0.0157, 0.7555, 0.4331], ["N", "2i", 0.2259, 0.9721, 0.4132], ["N", "2i", 0.2618, 0.9665, 0.6297], ["Cl", "2i", 0.2471, 0.1435, 0.1119], ["Cl", "2i", 0.311, 0.7909, 0.0193]], "relaxed_in": "r²SCAN+rVV10", "starting_structure": "a measured one from the Crystallography Open Database"}, "ground_state": {"method": "r²SCAN+rVV10", "program": "our DFT code", "energy_above_hull_meV_per_atom": 270, "magnetic_order": "none"}, "notes_on_the_results": {"notes": ["The remaining notes are on the crystal's structure and ground state.", "Its volume ends 8% smaller than in the measured structure from which it began. The calculation leaves out thermal and zero-point expansion.", "In our tests on crystals of molecules, so narrow a gap in r²SCAN+rVV10 was typically 25 to 40% narrower than HSE06's, which may itself be too narrow."]}, "run_times": {"this_property": ["Our DFT code, r²SCAN+rVV10 single point with Bader charges (58 atoms, 72 k-points): 36 s on 16 vCPUs (Intel Xeon)."]}}